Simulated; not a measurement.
{"formula": "Sc2(SeO3)3", "space_group": "P6_3/m", "property": "point defect", "of": {"defect": "F on O's site", "site": ["O", "12i", 0.1678, 0.7489, 0.5783]}, "method": {"name": "HSE06 supercell at one k-point, with the atoms held where r²SCAN left them after a search in PBEsol, and corrected for its size", "program": "VASP 6.6.1, with our DFT code for the band gap and the permittivities, and pydefect 0.10.1 for the correction"}, "notes": ["Charges from +1 to −1 were calculated, in a supercell of 84 atoms whose images lie 11.2 Å apart. There, at one mean-value k-point, away from Γ, VASP relaxed twelve defect structures with PBEsol, and then, with r²SCAN, the best at each charge that the defect held. A relaxation stops, often at its first step in the second functional, once it is predicted to gain under 4 meV more in the first or 8 meV in the second, and that gain is counted. One that runs out of steps may have up to 50 meV left. The size correction (after Kumagai and Oba) uses a static permittivity of 7.5 to 9.1 by axis. Of two sites it is on the one that is lowest at a charge of +1, by 0.12 eV in PBEsol. Its other charges were started only there, and on another site its levels may differ.", "Only the nearest neighbours are listed, so longer bonds may be left out.", "The remaining notes are on the crystal's structure and ground state.", "The gap in r²SCAN is typically 20 to 30% too narrow, by our tests."], "caution": "Some of these results are doubtful; see the notes after them.", "values": {"host_band_gap_eV": 5.71, "stable_charges": [1, 0, -1], "transition_levels": [{"charges": "+1/0", "above_valence_band_eV": 2.78, "below_conduction_band_eV": 2.93}, {"charges": "0/-1", "above_valence_band_eV": 3.66, "below_conduction_band_eV": 2.05}]}, "structure": {"cell": {"a": 8.187, "c": 7.671}, "sites": [["Sc", "4f", "1/3", "2/3", 0.0449], ["Se", "6h", 0.3018, 0.0319, 0.25], ["O", "6h", 0.1275, 0.509, 0.25], ["O", "12i", 0.1678, 0.7489, 0.5783]], "relaxed_in": "r²SCAN", "starting_structure": "a measured one from the Crystallography Open Database"}, "ground_state": {"method": "r²SCAN", "program": "our DFT code", "energy_above_hull_meV_per_atom": 0, "magnetic_order": "none"}, "notes_on_the_results": {"notes": ["VASP then ran HSE06 on three of the defect's structures and on the perfect cell, with the atoms held. Those are the states that were stable in r²SCAN or might become so, and the hybrid hasn't tested any other charge. The valence-band top is the perfect cell's highest level, moved by r²SCAN's step from its k-point to the true top, and the gap of 5.7 eV is HSE06's by our DFT code.", "As the Fermi level rises through the gap, the defect's charge goes from +1 to 0, then −1. (+1/0) lies 2.78 eV above the valence-band top and 2.93 eV below the conduction-band bottom. (0/−1) lies 3.66 eV above the valence-band top and 2.05 eV below the conduction-band bottom.", "Counting from the valence-band top, the study from r²SCAN's energies, in the same gap, has (+1/0) at 2.71 eV; (0/−1) at 3.53 eV.", "At a charge of +1, it has 1 Se at 1.92 Å and 1 Sc at 2.19 Å, where O had 1 Se at 1.68 Å and 1 Sc at 2.02 Å. At a charge of 0, with one unpaired electron and 63% of the atoms' spin on one Se, it has 1 Sc at 1.92 Å, where O had 1 Se at 1.68 Å and 1 Sc at 2.02 Å (of which 1 Se is now 2.55 Å away), and lies 0.4 Å off the site. At a charge of −1, it has 1 Sc at 1.95 Å, where O had 1 Se at 1.68 Å and 1 Sc at 2.02 Å (of which 1 Se is now 2.47 Å away), and lies 0.8 Å off the site, and one O atom has moved 0.9 Å away from the defect's site.", "At a charge of −1, HSE06 leaves a force of 0.7 eV/Å, net of any in the perfect cell, on an atom, so that state might gain up to some tenths of an eV by relaxing.", "At a charge of −1 at least one starting structure didn't settle, or rearranged the whole cell, and is left out.", "HSE06 often makes so wide a gap too narrow, by a few tenths of an eV or, in the widest, by over 2 eV, so levels may lie further from one edge or both than is given, and one just inside the true gap may be missed."], "on_the_method": {"known_error": "Twenty donors' levels were 0.13 eV from measured ones on average, but the eight deeper than 0.1 eV were 0.3 off and the worst 1.2."}}, "run_times": {"this_property": ["Our DFT code, r²SCAN single point (28 atoms, 3×3×3 k-mesh): 9 s on 4 vCPUs (Intel Xeon 6975P-C).", "Our DFT code, HSE06 single point with band energies (28 atoms, 3×3×3 k-mesh, bands at 1 k-point): 2.0 min on 16 vCPUs (Intel Xeon).", "Our DFT code, r²SCAN single point with band energies (28 atoms, 4×4×4 k-mesh, bands at 4 k-points): 30 s on 4 vCPUs (Intel Xeon).", "Our DFT code, r²SCAN DFPT Γ-point phonons, permittivity and Born charges with their ground state (28 atoms, 3×3×3 k-mesh, further k-points of its own for the field's response): 78 s on 16 vCPUs (AMD EPYC).", "pydefect, finite-size charge corrections, 13 runs: 2 to 4 s each on 4 vCPUs (AMD EPYC), summing to 31 s.", "Its runs, timed or not, include those on the perfect crystal, and the semilocal search for the defect's structures."]}}